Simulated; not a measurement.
{"formula": "DyOI", "space_group": "P4/nmm", "property": "relaxed structure and formation energy", "method": {"name": "r²SCAN+rVV10", "program": "our DFT code", "known_error": "On layered crystals in our tests, it missed measured formation enthalpies by 0.08 eV per atom and volumes by 1.9% on average. Its competing phases and elements may have used any of our builds. Put on one zero, their energies agreed within 0.13 meV per atom in nine of ten, but about one magnetic run in fifty ended in another state."}, "notes": ["A learned potential took the relaxation's first steps, and DFT finished it. No distortion of lower symmetry was looked for, except any that an order of spins or orbitals brings, so the crystal may be unstable against one.", "The values with spin–orbit coupling rest on a further run, with no atom moved. All the others leave it out. In our tests on six compounds, our DFT code and VASP differed by 0.01 eV per atom on average in the coupling's effect on the formation energy.", "The hull is built from a list of measured and predicted phases of these elements, in the same method. Most of those were relaxed by a learned potential and then loosely by DFT, which in a few left the potential's cell as it was.", "Dy is calculated as trivalent, with its 4f electrons held in the core, so their moment and levels are left out. Its PAW file is pslibrary's, regenerated with an added f projector that was set by agreement with VASP.", "Holding 4f in the core leaves false steps in formation energy from one lanthanide to the next. In our tests against measurement, and relative to La₂O₃, the sesquioxides in plain r²SCAN are bound too weakly by 0.4 eV for each Pr, 0.25 for Nd and 0.1 for Sm, and too strongly by up to 0.1 for Tb to Er and 0.2 for Tm. Gd's and Lu's, with 4f in the valence, are 0.15 and 0.2 too weak on that scale. The steps are smaller in alloys. The energy above the hull mostly cancels these steps. A frozen 4f shell overstates the lanthanides' contraction. In our r²SCAN tests against measured cells, insulators' volumes were typically 2% too large with Pr or Nd and 1 to 2% too small with Dy to Tm, against 0.5% too large with Y, La or Lu.", "The gap in r²SCAN+rVV10 is usually too narrow, but the 4f levels that are left out, above all Pr's and Tb's, can really lie inside a wide gap, and make the real one narrower still.", "With spin–orbit coupling a gap in r²SCAN+rVV10 is usually too narrow, so it needn't be nearer the real one than the gap without.", "Its values with spin–orbit coupling are our DFT code's without it, plus the changes that VASP finds in r²SCAN, since our DFT code can't add it with our PAW files that hold 4f electrons in the core."], "values": {"formation_energy_eV_per_atom": -3.084, "energy_above_hull_meV_per_atom": 0, "band_gap_eV": 3.87, "gap_is_direct": false, "least_direct_gap_eV": 4.11, "density_g_per_cm3": 7.23, "volume_Å3_per_atom": 23.37, "magnetic_order_without_4f_moments": "none", "formation_energy_with_spin_orbit_eV_per_atom": -3.066, "band_gap_with_spin_orbit_eV": 3.55, "least_direct_gap_with_spin_orbit_eV": 3.77, "dimensions_of_bonding": 2, "is_polar": false, "nearest_neighbours_Å": {"Dy–O": 2.24, "Dy–I": 3.34}, "neighbours": {"Dy": "4 O at 2.24 Å and 4 I at 3.34 Å [DyO₄I₄ square antiprism; 1 more I at 4.06 Å]", "O": "4 Dy at 2.24 Å", "I": "4 Dy at 3.34 Å"}, "shortest_distances_of_other_pairs_Å": {"Dy–Dy": 3.52}, "lowest_mixture_of_other_formulas": [{"formula": "Dy2O3", "space_group": "Ia-3", "share_of_atoms": 0.556, "formation_energy_eV_per_atom": -3.966, "structure_is_from": "the Materials Project"}, {"formula": "DyI3", "space_group": "R-3", "share_of_atoms": 0.444, "formation_energy_eV_per_atom": -1.617, "structure_is_by_analogy": true}], "energy_above_that_mixture_meV_per_atom": -162}, "structure": {"origin_choice": 2, "cell": {"a": 3.908, "c": 9.182}, "sites": [["Dy", "2c", 0.25, 0.25, 0.1186], ["O", "2a", 0.75, 0.25, 0], ["I", "2c", 0.25, 0.25, 0.6764]], "relaxed_in": "r²SCAN+rVV10", "before_relaxation": {"source": "a calculated one, made by putting other elements into a structure from the Materials Project or the Crystallography Open Database and relaxing it with the learned potential PET-OMat", "space_group": "P4/nmm", "origin_choice": 2, "cell": {"a": 3.943, "c": 9.619}, "sites": [["Dy", "2c", 0.25, 0.25, 0.1139], ["O", "2a", 0.75, 0.25, 0], ["I", "2c", 0.25, 0.25, 0.6858]]}}, "notes_on_the_results": {"notes": ["Through its 4 O and 4 I, Dy shares faces with 4 Dy, edges with 4 Dy, and corners with 4 Dy.", "The strongest bonds, judged by their lengths, form layers, and the shortest contact between those is I–I at 4.26 Å.", "The formation energy is relative to hcp Dy (taken without spin, though weak 5d moments would lower that metal by about 20 meV per atom in r²SCAN with 4f frozen), O₂ molecules and solid I₂.", "Learned potentials relaxed some other structures of this formula and put them higher, and DFT didn't calculate them. The nearest is in space group R-3m, and is estimated to lie about 85 meV per atom higher.", "The relaxed crystal is itself among the listed phases, one built by analogy with a form of YOI.", "No moments survive from a start with parallel spins.", "The band gap is indirect, from a point near k = (0.33, 0, 0) to a point near k = (0.42, 0.42, 0). The least direct gap lies at Γ. Here k is in the reciprocal axes of the conventional cell.", "In VASP's r²SCAN, the gap with spin–orbit coupling is 3.60 eV, against 3.91 eV without it. Its band edges weren't searched for again with spin–orbit coupling, so its gap with that may be too wide."]}, "run_times": {"relaxation_and_ground_state": ["The learned potential PET-OMat, first guess at the structure, which DFT may not use (6 atoms): 8 s on 4 vCPUs (Intel Xeon).", "Our DFT code, r²SCAN+rVV10 single point (6 atoms, 64 k-points, spin-polarised): 11 s on 4 vCPUs (Intel Xeon).", "Our DFT code, r²SCAN+rVV10 relaxation, 2 runs (6 atoms): 13 s (256 k-points, 2 steps) and 14 s (64 k-points, 7 steps) on 4 vCPUs (Intel Xeon).", "Our DFT code, r²SCAN+rVV10 single point with band energies, 4 runs (6 atoms, 64 k-points): from 7 s (bands at 10 k-points) to 10 s (bands at 63 k-points) on 4 vCPUs (Intel Xeon), summing to 33 s."]}}